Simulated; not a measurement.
{"formula": "In2Te5", "space_group": "C2/m", "property": "Seebeck coefficient against doping and temperature", "of": {"carriers": "holes"}, "method": {"name": "Boltzmann equation at a constant relaxation time, on HSE06's bands with spin–orbit coupling, as our own script fitted them to its levels and r²SCAN's", "program": "The DFT code and BoltzTraP2 26.3.1", "known_error": "In our tests on 16 doped crystals with gaps under 1 eV in r²SCAN, it missed 66 measured coefficients by 20 μV/K in the median, and nine in ten by under 70."}, "notes": ["BoltzTraP2 interpolated the bands from 506 k-points that symmetry leaves distinct, and misses further points near the edges by about 2 meV.", "Each mass is that of one parabolic band with as many holes and the same conductivity or Seebeck coefficient. Those are of the holes alone, and count the undoped crystal's own among them.", "The values without an axis are for grains of all orientations side by side. In so low a symmetry the axes are the conductivity's principal ones, which are found anew at each doping and temperature.", "While one sign of carrier conducts, the coefficient depends on how the relaxation time changes with energy, and not on its length. The second set of values has scattering in proportion to the density of states, which in doped crystals missed measurements by more, nearly always falling short, and sometimes had the wrong sign.", "Doping only moves the Fermi level in the static crystal's bands, which is crude at 10²¹ per cm³. Phonon drag and polarons are left out, and whether the crystal can be so doped or so heated isn't calculated.", "The remaining notes are on the crystal's structure and ground state.", "Without spin–orbit coupling, a narrow gap in r²SCAN+rVV10 of a compound of Sb, Te, Hg or Tl can be too wide as well as too narrow."], "caution": "Some of these results are doubtful; see the notes after them.", "values": {"net_doping_per_cm3": [1e+18, 1e+19, 1e+20, 1e+21], "seebeck_coefficient_microvolt_per_K": {"300 K": [492, 298, 136, 54], "600 K": [619, 422, 238, 100], "900 K": [651, 495, 303, 138]}, "seebeck_coefficient_with_scattering_by_density_of_states_microvolt_per_K": {"300 K": [420, 227, 64, -2], "600 K": [524, 327, 141, 24], "900 K": [482, 396, 205, 62]}, "seebeck_coefficient_by_axis_microvolt_per_K": {"best conducting": {"300 K": [483, 289, 127, 49], "600 K": [606, 409, 225, 91], "900 K": [643, 482, 291, 129]}, "second": {"300 K": [500, 306, 145, 62], "600 K": [632, 436, 251, 110], "900 K": [675, 508, 315, 146]}, "third": {"300 K": [527, 332, 165, 53], "600 K": [648, 450, 260, 102], "900 K": [606, 511, 317, 141]}}, "conductivity_over_relaxation_time_1e18_per_ohm_m_s": {"300 K": [0.063, 0.62, 5.4, 34], "600 K": [0.047, 0.46, 4.3, 30], "900 K": [0.037, 0.36, 3.4, 26]}, "conductivity_over_relaxation_time_by_axis_1e18_per_ohm_m_s": {"best conducting": {"300 K": [0.11, 1.1, 9.3, 50], "600 K": [0.078, 0.77, 7.0, 44], "900 K": [0.058, 0.56, 5.3, 38]}, "second": {"300 K": [0.06, 0.59, 5.5, 40], "600 K": [0.049, 0.48, 4.6, 35], "900 K": [0.041, 0.4, 3.8, 32]}, "third": {"300 K": [0.014, 0.14, 1.5, 13], "600 K": [0.014, 0.14, 1.4, 11], "900 K": [0.013, 0.12, 1.1, 9.5]}}, "undoped_seebeck_coefficient_microvolt_per_K": {"600 K": -211, "900 K": -196}, "undoped_seebeck_coefficient_with_scattering_by_density_of_states_microvolt_per_K": {"600 K": -642, "900 K": -474}, "undoped_seebeck_coefficient_by_axis_microvolt_per_K": {"best conducting": {"600 K": -56, "900 K": -159}, "second": {"600 K": -356, "900 K": -197}, "third": {"600 K": -327, "900 K": -282}}, "undoped_conductivity_over_relaxation_time_1e18_per_ohm_m_s": {"600 K": 0.00019, "900 K": 0.012}, "undoped_conductivity_over_relaxation_time_by_axis_1e18_per_ohm_m_s": {"best conducting": {"600 K": 0.00026, "900 K": 0.017}, "second": {"600 K": 0.00019, "900 K": 0.012}, "third": {"600 K": 0.00011, "900 K": 0.0071}}, "undoped_carriers_of_each_sign_per_cm3": {"600 K": 1500000000000000.0, "900 K": 1.2e+17}, "fermi_level_below_the_valence_band_top_eV": {"300 K": [-0.08, -0.02, 0.06, 0.21], "600 K": [-0.24, -0.12, 0.01, 0.19], "900 K": [-0.43, -0.25, -0.06, 0.16]}, "conductivity_mass_in_electron_masses": {"300 K": [0.45, 0.46, 0.52, 0.83], "600 K": [0.6, 0.61, 0.65, 0.94], "900 K": [0.79, 0.79, 0.82, 1.1]}, "seebeck_mass_in_electron_masses": {"300 K": [0.99, 1.0, 1.2, 1.8], "600 K": [1.3, 1.3, 1.4, 1.8], "900 K": [1.6, 1.6, 1.6, 1.8]}, "highest_power_factor_over_relaxation_time_1e10_W_per_m_K2_s": {"300 K": 12, "600 K": 33, "900 K": 51}, "doping_at_that_power_factor_per_cm3": {"300 K": 4e+20, "600 K": 5e+20, "900 K": 7e+20}, "seebeck_coefficient_at_that_power_factor_microvolt_per_K": {"300 K": 80, "600 K": 136, "900 K": 157}, "with_a_coefficient_of_at_least_100_microvolt_per_K": {"highest_power_factor_over_relaxation_time_1e10_W_per_m_K2_s": {"300 K": 11}, "doping_at_that_power_factor_per_cm3": {"300 K": 2e+20}, "seebeck_coefficient_at_that_power_factor_microvolt_per_K": {"300 K": 101}}, "gap_of_these_bands_eV": 1.07}, "structure": {"cell": {"a": 13.619, "b": 4.325, "c": 9.984, "beta": 124.38}, "sites": [["In", "4i", 0.3837, 0, 0.6017], ["Te", "2a", 0, 0, 0], ["Te", "4i", 0.1795, 0, 0.6185], ["Te", "4i", 0.3996, 0, 0.1051]], "relaxed_in": "r²SCAN+rVV10", "starting_structure": "a calculated one from the Alexandria database"}, "ground_state": {"method": "r²SCAN+rVV10", "program": "dft", "energy_above_hull_meV_per_atom": 0, "magnetic_order": "none"}, "notes_on_the_results": {"notes": ["The bands are r²SCAN's, corrected by a fit to HSE06's own levels at 53 k-points. Near the edges the fit misses a point that is left out of it by about 8 meV, on average.", "The bands have a gap of 1.07 eV, against a gap of 0.82 eV in r²SCAN with spin–orbit coupling.", "Within 0.3 eV of their top, the valence bands have maxima at a point near k = (0, 0.19, 0) (2 valleys), at a point near k = (0.27, 0, −0.59) (2 valleys, 0.12 eV lower), at a point near k = (0.01, 0.18, 0) (2 valleys, 0.26 eV lower) and at the zone-boundary point k = (0, 0, 0.5) (one valley, 0.27 eV lower). Here k is in the reciprocal axes of the conventional cell. Near the valence band's top the fit misses one of HSE06's own levels by 43 meV, so a valley there may be only the fit's, and the holes' masses and coefficients may be well off. Valleys with a barrier of under 15 meV between them count as one.", "The undoped crystal's own electrons and holes change the coefficient by 10 μV/K or more up to 10¹⁸ per cm³ at 900 K, and the second set's often at heavier doping and lower temperature too. Those values hang on the gap, and on giving electrons and holes the same relaxation time.", "The undoped values hang on the gap, and the coefficient above all on the assumption that electrons and holes have the same relaxation time. At 600 K they hold only for a perfect crystal, since a real one's defects can outnumber so few carriers. At 600 K the coefficient can be tens of μV/K off, since the sums count no state over 18 kT from the Fermi level. At 300 K the gap is too wide for the sums to give them.", "The highest power factor is sought among the dopings of 10¹⁷ to 10²¹ per cm³ that give the coefficient the carriers' own sign, and leave the Fermi level within 0.5 eV of the gap. At 300 K its coefficient is under 100 μV/K in size, so the carriers' own conduction of heat would leave a poor thermoelectric."]}, "run_times": {"this_property": ["r²SCAN single point, 2 runs (7 atoms): 9 s (48 k-points) and 16 s (180 k-points) on 4 vCPUs (AMD EPYC).", "r²SCAN single point with band energies (7 atoms, 108 k-points, bands at 180 k-points): 10 s on 16 vCPUs (AMD EPYC).", "r²SCAN single point with band energies, 2 runs (7 atoms, 108 k-points): 16 s (bands at 56 k-points) and 19 s (bands at 75 k-points) on 4 vCPUs (AMD EPYC).", "r²SCAN+SOC single point with band energies, 8 runs (7 atoms, 81 k-points): from 7 s (bands at 11 k-points) to 58 s (bands at 112 k-points) on 16 vCPUs, summing to 2.9 min.", "Gaussian-process model of a hybrid's correction to the bands, 4 runs: 2 to 3 s each on 4 vCPUs (AMD EPYC), summing to 9 s.", "HSE06+SOC single point with band energies, 3 runs (7 atoms, 24 k-points, light settings): from 1.9 min (bands at 12 k-points) to 3.1 min (bands at 18 k-points) on 16 vCPUs (Intel Xeon), summing to 7.0 min.", "BoltzTraP2, band interpolation and Boltzmann transport (7 atoms, 7 bands, 506 irreducible k-points): 8 s on 4 vCPUs (AMD EPYC).", "BoltzTraP2, band interpolation and search for valleys (7 atoms, 7 bands, 506 irreducible k-points): 6 s on 4 vCPUs (AMD EPYC).", "Together these used 2.8 vCPU-hours."]}}